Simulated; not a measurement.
{"formula": "Ba2AlSiP", "space_group": "P2_1/m", "property": "refractive index and optical absorption", "method": {"name": "r²SCAN+rVV10 by independent particles, moved to HSE06's gap, without excitons, local fields, phonons or spin–orbit coupling", "program": "dft", "known_error": "In our tests on 54 crystals with direct gaps over 1.2 eV, it missed the refractive index measured below the gap by 3% on average, while Abbe numbers were about a quarter too high, and absorption near the edge was often only half the measured."}, "caution": "The crystal's structure or ground state is in some doubt; see the notes after the results.", "structure": {"cell": {"a": 7.859, "b": 4.34, "c": 9.876, "beta": 107.37}, "sites": [["Ba", "2e", 0.1886, 0.25, 0.4067], ["Ba", "2e", 0.2297, 0.25, 0.9561], ["Al", "2e", 0.5164, 0.25, 0.7372], ["Si", "2e", 0.6547, 0.25, 0.2991], ["P", "2e", 0.8206, 0.25, 0.8242]], "relaxed_in": "r²SCAN+rVV10", "starting_structure": "a calculated one from the Alexandria database"}, "values": {"refractive_index_at_long_wavelengths": 3.55, "electronic_permittivity": 12.6, "refractive_index_at_589_nm": 3.5, "refractive_index_at_589_nm_by_polarisation": {"along c": 3.13, "perpendicular to the bc plane": 3.4, "along b": 3.94}, "birefringence_at_long_wavelengths": 0.781, "birefringence_at_589_nm": 0.815, "abbe_number": null, "onset_of_direct_absorption_at_1_per_μm_eV": 0.9, "onset_above_band_gap_eV": 0.26, "onset_of_direct_absorption_at_10_per_μm_eV": 1.09, "direct_absorption_at_589_nm_per_μm": 25, "efficiency_of_an_ideal_solar_cell_0.5_μm_thick_by_direct_absorption_percent": 17.5}, "ground_state": {"method": "r²SCAN+rVV10", "program": "dft", "energy_above_hull_meV_per_atom": 80, "magnetic_order": "none"}, "notes_on_the_results": {"notes": ["Every transition is moved up by 0.30 eV, which makes the least direct gap 0.90 eV, as in HSE06. The band gap in HSE06 is 0.64 eV, and without phonons nothing is absorbed between the two.", "The transition across r²SCAN+rVV10's least direct gap, at Γ, is forbidden or nearly so: its Kane energy 2|p|²/m is under 0.01 eV. The first transition at that point whose mean Kane energy is 1 eV or more lies 0.73 eV higher.", "Some polarisation reaches 1 per μm at 0.90 eV, and at 1.05 eV all of them do, a spread of 0.15 eV. The first polarisation lies along b and the last at 16° from a, 90° apart.", "Up to 8 eV, the mean ε₂, smoothed by 0.1 eV, has peaks of 12 at 1.3 eV, 11 at 2.6 eV and 9.1 at 3.4 eV.", "Light of 589 nm lies above the direct gap, so the index there is the real part of a complex one, which we haven't tested and which can change fast with the wavelength. The mean index doesn't rise from 656 nm to 486, where it is 3.25 and 3.22, so it has no Abbe number.", "Sunlight (AM1.5G) offers 61.1 mA/cm² above the band gap of 0.64 eV, of which a film 500 nm thick on a mirror, with no reflection at its front, absorbs 52.0 by direct transitions. With only the radiative loss of a perfect absorber with that gap, a film's efficiency would be 17.5%.", "The onsets share the error of HSE06's gap. In our tests on 27 semiconductors to which it gave under 1 eV, HSE06 missed the measured gap by 0.2 eV on average.", "The remaining notes are on the crystal's structure and ground state.", "In r²SCAN+rVV10, a gap as narrow as this crystal's is often half the real one, or less."]}, "run_times": {"this_property": ["HSE06 single point with band energies (10 atoms, 50 k-points, bands at 10 k-points): 23 s on 16 vCPUs (AMD EPYC).", "r²SCAN+rVV10 single point with independent-particle optics (10 atoms, 96 k-points, 48-point k-mesh for the optics, 108 bands, k·p interpolation between the k-points): 56 s on 4 vCPUs (AMD EPYC).", "r²SCAN+rVV10 single point with independent-particle optics (10 atoms, 96 k-points, 1 k-point for the optics, 37 empty bands): 34 s on 4 vCPUs (AMD EPYC).", "Together these used 12 vCPU-minutes."]}}